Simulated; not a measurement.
{"formula": "TlScSb2O8", "space_group": "Cmmm", "property": "band gap", "method": {"name": "HSE06, without phonons or spin–orbit coupling, but for the values that name the coupling", "program": "dft", "known_error": "In our tests on 31 oxides and halides of Zn, Cd, Ga, In, Ge, Sn or Sb, HSE06's gap was nearly always narrower than the measured one, by 0.55 eV on average."}, "notes": ["HSE06's band edges were sought on its k-mesh, at points where the ground state's bands lie at or near their edges, and where its own levels pointed to a narrower gap. So a place that symmetry doesn't fix is usually taken from those bands, and is only rough.", "The change that spin–orbit coupling makes to the gap is from HSE06 made self-consistent with it.", "Coordinates of k are in the reciprocal axes of the conventional cell."], "values": {"band_gap_eV": 2.74, "gap_type": "indirect, but nearly direct", "valence_top_at": "near k = (0, 0.54, 0.5)", "conduction_bottom_at": "Γ", "least_direct_gap_eV": 2.75, "least_direct_gap_at": "Γ", "band_gap_with_spin_orbit_eV": 2.73, "least_direct_gap_with_spin_orbit_eV": 2.76}, "structure": {"cell": {"a": 6.728, "b": 7.022, "c": 6.358}, "sites": [["Tl", "2a", 0, 0, 0], ["Sc", "2d", 0, 0, 0.5], ["Sb", "4l", 0, 0.5, 0.2537], ["O", "4i", 0, 0.3229, 0], ["O", "4j", 0, 0.3134, 0.5], ["O", "8o", 0.211, 0, 0.2646]], "relaxed_in": "r²SCAN", "starting_structure": "a calculated one from the Alexandria database"}, "ground_state": {"method": "r²SCAN", "program": "dft", "energy_above_hull_meV_per_atom": 36, "band_gap_eV": 1.7, "band_gap_with_spin_orbit_eV": 1.71, "magnetic_order": "none"}, "run_times": {"this_property": ["HSE06 single point with band energies, 2 runs (12 atoms, bands at 1 k-point): 12 s (32 k-points) and 25 s (64 k-points) on 16 vCPUs (Intel Xeon).", "HSE06+SOC single point with band energies (12 atoms, 32 k-points, bands at 1 k-point): 64 s on 16 vCPUs (Intel Xeon).", "Together these used 27 vCPU-minutes."]}}